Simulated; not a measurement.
{"step": "MoO2(acac)2* → MoO(acac)2* + O*", "abbreviations": {"acac": "acetylacetonate, C5H7O2"}, "face": "Mo(321)", "about": "Part of a network of reactions for the thermal atomic layer deposition of Mo on itself. The slab was cut from the crystal at rev-vdW-DF2's lattice (a = 3.149 Å), and is 8.2 Å thick, with its lowest 45% of atoms held. It has narrow (110) terraces, between close-packed steps. In rev-vdW-DF2's tests of this slab with Cl, CO and an adatom, a finer k-mesh than the energies' moved an energy of adsorption by up to 0.02 eV (0.9%), a wider cell (where the site was the same) by 0.010 eV (0.5%), and more held layers by 0.007 eV (0.4%), where the percentages are of those energies' mean size.", "method": "Plane-wave PAW DFT in our DFT code. rev-vdW-DF2 made the structures and vibrations, from starts that learned potentials proposed, and r²SCAN+rVV10, optB88-vdW and RPBE are single points on those structures. optB88-vdW is close kin to rev-vdW-DF2, so their agreement shows little, and RPBE has no dispersion, so it binds large fragments too weakly. A star marks what is adsorbed. Each fragment is alone in its cell on a clean face, where a film that grows is crowded and rough. Energies are electronic, with no zero-point energy unless they say so. The slab is Mo99, with its lowest 45 atoms held, in a cell of 1.67 nm² by 27.5 Å, with a dipole correction. Its k-mesh is 2×2 shifted for structures and 2×2 shifted for energies, which are extrapolated from a Gaussian smearing of 0.2 eV. Each energy had a search for lower electronic states. rev-vdW-DF2's also tested for a magnet, and the other methods have spin only where it found one. Wavenumbers are with the slab held still, so by the reduced mass the stretch of a bond to one of its atoms is too low, by up to about half where that atom is much the lighter. Reactants and products are each at their lowest found, and apart, from runs that aren't among those timed here. For a metal complex that any cycle doses, a whole silane, H2, O2, O3 and N2O, that is only among the forms in which it lands from the gas. Free molecules and solids were relaxed in rev-vdW-DF2 too, in cells and meshes of their own, and each method has one cutoff for them and the slab. Atoms count as bonded within 1.22 times the sum of their covalent radii plus 0.1 Å, and hollows of different stacking aren't told apart.", "search": "The learned potential PET-MAD began 18 scans and 40 guesses with the bonds half made, and refined the lowest, which it also tried at 24 other places. Another learned potential climbed from 32 copies of the lowest tops. A second search began from a low pose of MoO2(acac)2* that DFT had relaxed, and DFT also tried pulling that apart. DFT tried 5 of the lowest paths, and a lower one may exist. Moves between sites and conformers are taken to be faster than the step. One calculator jumped between all these structures, which is the likely cause of any warning on its trajectory's energy.", "known_errors": ["Against 15 barriers of small molecules on Ru, Rh, Ir and NiAl, derived from measurements (three are those of functionals that match molecular beams, one of them RPBE), the mean absolute error was 0.41 eV (46% of the mean size) in rev-vdW-DF2, 0.50 (55%) in r²SCAN+rVV10, 0.35 (39%) in optB88-vdW and 0.16 (18%) in RPBE. On average rev-vdW-DF2 put the 7 from the gas 0.56 eV (77%) too low, the 5 splittings on the surface 0.29 eV (31%) too low and the 3 recombinations 0.28 eV (22%) too high. In rev-vdW-DF2, 29 differences between them of over 0.2 eV (0.87 on average) were 58% off, and 86% had the right sign. So rev-vdW-DF2 missed our pass mark (0.2 eV and 25%, with differences under 50% off and 85% right in sign). RPBE met it. Trends between faces are barely tested. No measured case had a halogen, a precursor or a large ligand, or was on Mo or a silicide.", "In all 26 whole reactions that were checked against tabulated enthalpies (of metal halides, carbonyls and RuO₄), all four methods put the way from the gaseous precursor to the film too far uphill, by a mean 1.6 to 1.9 eV a molecule (47% to 57% of the mean size). Their spread doesn't show this error, and how it's shared among the steps is unknown.", "A random 162 steps were searched again on PET-MAD alone, about three times as hard and from another seed. In rev-vdW-DF2 its top was over 0.1 eV lower (about 14% of a typical barrier) in 24, and that much higher in 11. Only 10 of the lower ones were converged saddles that lead to the products, and those were at most 0.5 eV lower.", "As a test of the program alone, VASP made r²SCAN+rVV10 single points on the same structures for 1099 steps of smaller fragments without spin. Its barriers differed from our DFT code's by a mean 0.004 eV (0.6% of their mean size), and by at most 0.03."], "outcome": "The top is a saddle that was converged on DFT's forces, with a negative curvature along its mode. DFT relaxations from its two sides gave the structures before and after it. Those could stop at 0.05 eV/Å, so either may be a shelf and no true minimum.", "top_above_the_reactants_eV": {"rev-vdW-DF2": 0.14, "r²SCAN+rVV10": 0.14, "optB88-vdW": 0.15, "RPBE": 0.15, "range": "0.01 eV, 7% of their mean size (0.01 eV without RPBE)"}, "top_above_the_free_molecule_eV": {"rev-vdW-DF2": -7.03, "r²SCAN+rVV10": -7.86, "optB88-vdW": -6.83, "RPBE": -3.39, "range": "4.47 eV, 71% of their mean size (1.03 eV without RPBE)", "signs": "agree"}, "reaction_energy_eV": {"rev-vdW-DF2": -1.41, "r²SCAN+rVV10": -1.65, "optB88-vdW": -1.26, "RPBE": -0.81, "range": "0.84 eV, 65% of their mean size (0.39 eV without RPBE)", "signs": "agree"}, "rates": {"about": "By transition-state theory, at kT/h over the highest in free energy of the top and the two sides, with no tunnelling, diffusion or count of equivalent paths. Where two fragments meet, a constant is per site, and is to be multiplied by both coverages. The adsorbate's atoms vibrate harmonically on a rigid slab, with imaginary modes and those under 50 cm⁻¹ raised to that, which understates the entropy of what is loosely bound.", "°C": [200, 300, 400], "forward": {"rev-vdW-DF2_zero_point_change_to_the_top_eV": 0.0, "rev-vdW-DF2_prefactor_over_the_top_at_300_°C_per_s": "2.3e+12", "log10_rate_constant_per_s": {"rev-vdW-DF2": [10.9, 11.1, 11.3], "r²SCAN+rVV10": [10.8, 11.1, 11.3], "optB88-vdW": [10.8, 11.0, 11.2], "RPBE": [10.7, 11.0, 11.2], "range": [0.2, 0.1, 0.1], "range_without_RPBE": [0.1, 0.1, 0.1]}}, "backward": {"rev-vdW-DF2_zero_point_change_to_the_top_eV": 0.06, "rev-vdW-DF2_prefactor_over_the_top_at_300_°C_per_s": "9.9e+13", "log10_rate_constant_per_s": {"rev-vdW-DF2": [-3.1, -0.1, 2.0], "r²SCAN+rVV10": [-5.8, -2.3, 0.1], "optB88-vdW": [-1.6, 1.1, 3.0], "RPBE": [3.1, 5.0, 6.4], "range": [8.9, 7.3, 6.3], "range_without_RPBE": [4.2, 3.4, 2.9]}}, "from_the_gas": {"about": "Of an ideal gas that is trapped at every collision, and then either leaves or takes this step, on 15 sites a nm².", "collisions_per_site_and_s_at_10_Pa": [4500.0, 4100.0, 3700.0], "log10_chance_per_collision": {"rev-vdW-DF2": [0.0, 0.0, 0.0], "r²SCAN+rVV10": [0.0, 0.0, 0.0], "optB88-vdW": [0.0, 0.0, 0.0], "RPBE": [0.0, 0.0, 0.0], "range": [0.0, 0.0, 0.0], "range_without_RPBE": [0.0, 0.0, 0.0]}}}, "in_rev-vdW-DF2": {"apart": {"MoO2(acac)2*": "Mo to 6 Mo; O to 2 Mo (×3); C to 1 Mo; C to 3 Mo; H to 1 Mo; C to 2 Mo; O to 3 Mo", "MoO(acac)2*": "Mo to 6 Mo; C to 1 Mo (×4); O to 2 Mo; C to 2 Mo (×3); O to 3 Mo (×2); O to 1 Mo (×2); H to 1 Mo", "O*": "O to 3 Mo"}, "along_the_path": {"before": {"eV_against_the_top_on_the_structures_mesh": -0.15, "parting_Mo1–O30_Å": 2.17, "bonded": "Mo to 6 Mo; O to 2 Mo (×3); C to 1 Mo; C to 3 Mo; H to 1 Mo; C to 2 Mo; O to 3 Mo"}, "top": {"eV_against_the_top_on_the_structures_mesh": 0.0, "parting_Mo1–O30_Å": 3.33, "bonded": "Mo to 6 Mo; O to 2 Mo (×3); C to 1 Mo; C to 3 Mo; H to 1 Mo; C to 2 Mo; O to 3 Mo"}, "after": {"eV_against_the_top_on_the_structures_mesh": -0.6, "parting_Mo1–O30_Å": 3.87, "bonded": "Mo to 6 Mo; O to 1 Mo; O to 2 Mo (×2); C to 1 Mo; C to 3 Mo; H to 1 Mo; C to 2 Mo; O to 3 Mo (×2)"}}, "at_the_top": {"bonds_to_the_slab_Å": {"Mo1–Mo(s)": [2.54, 2.62, 2.91, 3.0, 3.04, 3.42], "O15–Mo(s)": [2.04, 2.31], "C20–Mo(s)": [2.31], "C22–Mo(s)": [2.4, 2.42, 2.55], "H23–Mo(s)": [2.05], "C24–Mo(s)": [2.18, 2.63], "O29–Mo(s)": [2.12, 2.13], "O30–Mo(s)": [1.94, 1.97], "O31–Mo(s)": [2.06, 2.13, 2.14]}, "own_bonds_Å": {"C2–C6": 1.5, "Mo1–O7": 2.12, "C6–O7": 1.27, "C6–C8": 1.42, "C8–C10": 1.38, "C10–C11": 1.49, "C10–O15": 1.32, "Mo1–C20": 2.49, "C16–C20": 1.52, "Mo1–O21": 1.95, "C20–O21": 1.37, "C20–C22": 1.5, "C22–H23": 1.14, "C22–C24": 1.53, "C24–C25": 1.53, "C24–O29": 1.4, "Mo1–O31": 2.12}, "bader_charge_e": -3.61, "bader_charges_e": {"Mo1": 1.01, "C2": 0.01, "C6": 0.81, "O7": -1.15, "C8": -0.02, "C10": 0.64, "C11": 0.01, "O15": -1.19, "C16": 0.02, "C20": 0.34, "O21": -1.04, "C22": -0.37, "C24": 0.26, "C25": 0.01, "O29": -1.03, "O30": -1.0, "O31": -1.11}, "work_function_eV": {"clean": 4.46, "with_it": 3.81}, "d_band_centre_of_the_bonded_atoms_when_clean_eV": -0.19, "largest_move_of_a_slab_atom_Å": 0.23, "wavenumbers_cm-1": "88i 26 47 75 97 112 117 128 135 151 154 157 161 167 175 185 203 214 221 230 262 268 281 323 356 364 378 384 394 409 433 450 468 483 495 512 520 532 555 605 609 627 662 741 784 801 916 925 940 953 977 989 993 1001 1010 1013 1020 1070 1097 1132 1166 1194 1237 1240 1323 1331 1333 1341 1347 1387 1396 1404 1407 1408 1413 1420 1425 1467 1555 2478 2823 2870 2899 2915 2917 2951 2958 2997 3007 3014 3043 3049 3114", "structure_Å": "Mo1 0.00 0.00 0.89; C2 0.38 -0.92 4.63; H3 -0.16 0.03 4.63; H4 -0.33 -1.70 4.31; H5 0.75 -1.16 5.63; C6 1.50 -0.88 3.63; O7 1.34 -0.29 2.51; C8 2.73 -1.52 3.94; H9 2.86 -1.93 4.94; C10 3.77 -1.66 3.04; C11 5.09 -2.27 3.38; H12 5.89 -1.54 3.18; H13 5.13 -2.59 4.43; H14 5.28 -3.13 2.72; O15 3.62 -1.27 1.79; C16 -3.07 0.62 2.54; H17 -2.45 1.50 2.74; H18 -3.25 0.09 3.50; H19 -4.06 0.94 2.16; C20 -2.36 -0.34 1.58; O21 -1.23 -0.84 2.16; C22 -3.24 -1.34 0.88; H23 -4.30 -1.09 1.20; C24 -3.09 -2.82 1.24; C25 -4.15 -3.23 2.27; H26 -5.16 -2.97 1.93; H27 -4.13 -4.33 2.45; H28 -3.93 -2.74 3.23; O29 -1.87 -3.40 1.61; O30 1.12 -3.09 1.46; O31 1.46 1.42 0.32; Mo(s) 1.97 0.20 -1.36; Mo(s) -0.43 -1.17 -1.41; Mo(s) -2.47 0.42 -0.59; Mo(s) -0.24 1.95 -0.72; Mo(s) -0.33 -3.32 0.14; Mo(s) 2.14 -2.04 0.19; Mo(s) 4.54 -0.63 0.08; Mo(s) -2.88 -2.52 -1.36; Mo(s) -4.94 -0.82 -0.73; Mo(s) -2.71 -4.64 0.11; Mo(s) 2.27 3.12 -0.67"}}, "notes": ["Whatever has over nine atoms other than H is in a wider cell than the rest. Each energy is taken against its own cell's clean slab."], "run_times": ["a search for a fragment's poses with the learned potential PET-MAD (130 atoms): 2,681 s on 16 vCPUs (Intel Xeon).", "a search for a step's saddles with the learned potential PET-MAD, 2 runs (130 atoms): 2,673 to 2,856 s each on 16 vCPUs (AMD EPYC).", "rev-vdW-DF2 search for a saddle and its ends in our DFT code, with the learned potential PET-MAD choosing the steps, 4 runs (130 atoms): 1,756 to 3,197 s each on 16 vCPUs (AMD EPYC, Intel Xeon).", "rev-vdW-DF2 relaxation of a slab in our DFT code (99 atoms): 82 s on 16 vCPUs (AMD EPYC).", "rev-vdW-DF2 single point on a slab in our DFT code, with a search for lower electronic states, 3 runs (99 to 130 atoms): 55 to 903 s each on 16 vCPUs (AMD EPYC, Intel Xeon).", "r²SCAN+rVV10 single point on a slab in our DFT code, with a search for lower electronic states, 2 runs (99 to 130 atoms): 239 to 342 s each on 16 vCPUs (AMD EPYC).", "optB88-vdW single point on a slab in our DFT code, with a search for lower electronic states, 2 runs (99 to 130 atoms): 87 to 105 s each on 16 vCPUs (AMD EPYC).", "RPBE single point on a slab in our DFT code, with a search for lower electronic states, 2 runs (99 to 130 atoms): 40 to 69 s each on 16 vCPUs (AMD EPYC).", "searches for saddles and their ends with a learned potential, and not DFT (130 atoms): 26 s on one shared H100.", "rev-vdW-DF2 force constants of an adsorbate by finite differences in our DFT code, 6 runs (130 atoms): 1,079 to 2,821 s each on 16 vCPUs (AMD EPYC, Intel Xeon)."]}